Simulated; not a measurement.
{"series": "The ions of Rh(allyl)ₙ, in the gas", "what_changes": "the number of allyl ligands, n", "about": "These values are gathered from the members' own records, and the series may have further members that aren't given here. A pair of members is compared in the methods that have both. The methods disagree on it if two put it in opposite orders, each by more than any stated margin, and it's otherwise too close to tell if one is within that margin. Signs are counted likewise. A percentage is null where the mean size is within the margin. Agreement between methods doesn't show that they're right.", "quantities": [{"quantity": "the vertical ionisation energy, in eV", "methods_and_checks": ["Single points in PySCF, in a triple-zeta basis with diffuse functions (quadruple zeta for CCSD(T)), on ωB97X-D3(BJ) structures, with a shared spin–orbit shift and, unless the value is vertical, zero-point energy. A member may never have been made. The check that follows covers only the members that are marked as within it. On 24 measured vertical ionisation energies of transition metals' compounds (d⁰ and d¹⁰ halides and oxides, metallocenes and two carbonyls), ωB97M-V is off by a mean of 0.22 eV (2.3%), which passes the limit of 5% that was set beforehand, as do its trends."], "members": [{"member": "Rh(allyl)", "ωB97M-V": 6.93, "PBE0-D3(BJ)": 6.92, "r²SCAN-D4": 6.97, "B2GP-PLYP-D3(BJ)": 7.14, "CCSD(T)": 7.11}, {"member": "Rh(allyl)2", "note": "In ωB97M-V, Rh(allyl)2⁺ at the neutral's structure is a mixture of spins (⟨S²⟩ is 0.38, against 0.00 for a pure singlet), and no energy is corrected for that.", "ωB97M-V": 7.38, "PBE0-D3(BJ)": 7.33, "r²SCAN-D4": 7.24, "B2GP-PLYP-D3(BJ)": 7.38, "CCSD(T)": 7.27}, {"member": "Rh(allyl)3", "note": "In the reference determinant of B2GP-PLYP-D3(BJ), Rh(allyl)3⁺ at the neutral's structure is a mixture of spins (⟨S²⟩ is 1.02, against 0.75 for a pure doublet), which makes B2GP-PLYP-D3(BJ) less sure.", "ωB97M-V": 7.69, "PBE0-D3(BJ)": 7.56, "r²SCAN-D4": 7.51, "B2GP-PLYP-D3(BJ)": 7.92}], "agreement": {"margin": 0.05, "all methods": {"on_each_member's_sign": {"agree": 3, "disagree": 0}, "on_each_pair's_order": {"agree": 3, "disagree": 0}}, "PBE0-D3(BJ) against ωB97M-V": {"on_each_member's_sign": {"agree": 3, "disagree": 0}, "on_each_pair's_order": {"agree": 3, "disagree": 0}, "mean_difference": -0.0633, "mean_absolute_difference_as_percent_of_the_mean_size": 0.9, "mean_absolute_difference_in_changes_between_members_as_percent_of_their_mean_size": 15.8}, "r²SCAN-D4 against ωB97M-V": {"on_each_member's_sign": {"agree": 3, "disagree": 0}, "on_each_pair's_order": {"agree": 3, "disagree": 0}, "mean_difference": -0.0933, "mean_absolute_difference_as_percent_of_the_mean_size": 1.6, "mean_absolute_difference_in_changes_between_members_as_percent_of_their_mean_size": 28.9}, "B2GP-PLYP-D3(BJ) against ωB97M-V": {"on_each_member's_sign": {"agree": 3, "disagree": 0}, "on_each_pair's_order": {"agree": 3, "disagree": 0}, "mean_difference": 0.147, "mean_absolute_difference_as_percent_of_the_mean_size": 2.0, "mean_absolute_difference_in_changes_between_members_as_percent_of_their_mean_size": 30.3}, "CCSD(T) against ωB97M-V": {"on_each_member's_sign": {"agree": 2, "disagree": 0}, "on_each_pair's_order": {"agree": 1, "disagree": 0}, "mean_difference": 0.035, "mean_absolute_difference_as_percent_of_the_mean_size": 2.0, "mean_absolute_difference_in_changes_between_members_as_percent_of_their_mean_size": 64.4}}}, {"quantity": "the adiabatic ionisation energy, in eV", "methods_and_checks": ["Single points in PySCF, in a triple-zeta basis with diffuse functions (quadruple zeta for CCSD(T)), on ωB97X-D3(BJ) structures, with a shared spin–orbit shift and, unless the value is vertical, zero-point energy. A member may never have been made. Each ion has the lowest form that any start reached. Other isomers weren't searched for, and may lie lower. The check that follows covers only the members that are marked as within it. On 23 measured adiabatic ionisation energies of transition metals' compounds (small oxides, carbonyls, Cp compounds and three monofluorides), ωB97M-V is off by a mean of 0.22 eV (2.9%), which passes the limit of 5% that was set beforehand, as do its trends."], "members": [{"member": "Rh(allyl)", "ωB97M-V": 6.83, "PBE0-D3(BJ)": 6.86, "r²SCAN-D4": 6.93, "B2GP-PLYP-D3(BJ)": 7.13, "CCSD(T)": 7.04}, {"member": "Rh(allyl)2", "ωB97M-V": 6.28, "PBE0-D3(BJ)": 6.31, "r²SCAN-D4": 6.34, "B2GP-PLYP-D3(BJ)": 6.09, "CCSD(T)": 6.27}, {"member": "Rh(allyl)3", "ωB97M-V": 7.0, "PBE0-D3(BJ)": 6.92, "r²SCAN-D4": 6.84, "B2GP-PLYP-D3(BJ)": 6.99}], "agreement": {"margin": 0.05, "all methods": {"on_each_member's_sign": {"agree": 3, "disagree": 0}, "on_each_pair's_order": {"agree": 2, "disagree": 1}}, "PBE0-D3(BJ) against ωB97M-V": {"on_each_member's_sign": {"agree": 3, "disagree": 0}, "on_each_pair's_order": {"agree": 3, "disagree": 0}, "mean_difference": -0.00667, "mean_absolute_difference_as_percent_of_the_mean_size": 0.7, "mean_absolute_difference_in_changes_between_members_as_percent_of_their_mean_size": 15.3}, "r²SCAN-D4 against ωB97M-V": {"on_each_member's_sign": {"agree": 3, "disagree": 0}, "on_each_pair's_order": {"agree": 2, "disagree": 1}, "mean_difference": 0.0, "mean_absolute_difference_as_percent_of_the_mean_size": 1.6, "mean_absolute_difference_in_changes_between_members_as_percent_of_their_mean_size": 36.1}, "B2GP-PLYP-D3(BJ) against ωB97M-V": {"on_each_member's_sign": {"agree": 3, "disagree": 0}, "on_each_pair's_order": {"agree": 2, "disagree": 1}, "mean_difference": 0.0333, "mean_absolute_difference_as_percent_of_the_mean_size": 2.5, "mean_absolute_difference_in_changes_between_members_as_percent_of_their_mean_size": 68.1}, "CCSD(T) against ωB97M-V": {"on_each_member's_sign": {"agree": 2, "disagree": 0}, "on_each_pair's_order": {"agree": 1, "disagree": 0}, "mean_difference": 0.1, "mean_absolute_difference_as_percent_of_the_mean_size": 1.7, "mean_absolute_difference_in_changes_between_members_as_percent_of_their_mean_size": 40.0}}}, {"quantity": "the adiabatic electron affinity, in eV", "methods_and_checks": ["Single points in PySCF, in a triple-zeta basis with diffuse functions (quadruple zeta for CCSD(T)), on ωB97X-D3(BJ) structures, with a shared spin–orbit shift and, unless the value is vertical, zero-point energy. A member may never have been made. Each ion has the lowest form that any start reached. Other isomers weren't searched for, and may lie lower. The check that follows covers only the members that are marked as within it. On 36 measured adiabatic electron affinities of transition metals' compounds (mostly oxides and carbonyls, with only two halides), ωB97M-V is off by a mean of 0.20 eV (9.8%), which passes the limit of 12% that was set beforehand, as do its trends."], "members": [{"member": "Rh(allyl)", "note": "Rh(allyl)⁻ holds its electron so weakly that more diffuse functions might bind it markedly more.", "ωB97M-V": 0.1, "PBE0-D3(BJ)": 0.27, "r²SCAN-D4": 0.36, "B2GP-PLYP-D3(BJ)": 0.23, "CCSD(T)": 0.32}, {"member": "Rh(allyl)2", "ωB97M-V": 1.47, "PBE0-D3(BJ)": 1.43, "r²SCAN-D4": 1.43, "B2GP-PLYP-D3(BJ)": 1.72, "CCSD(T)": 1.62}, {"member": "Rh(allyl)3", "note": "Rh(allyl)3⁻ has 1 stretched or broken Rh–C bond (3.55 Å). So this value isn't comparable with an intact ion's.", "ωB97M-V": 0.09, "PBE0-D3(BJ)": 0.11, "r²SCAN-D4": 0.19, "B2GP-PLYP-D3(BJ)": -0.25}], "agreement": {"margin": 0.05, "all methods": {"on_each_member's_sign": {"agree": 2, "disagree": 1}, "on_each_pair's_order": {"agree": 2, "disagree": 0, "too_close_to_tell": 1}}, "PBE0-D3(BJ) against ωB97M-V": {"on_each_member's_sign": {"agree": 3, "disagree": 0}, "on_each_pair's_order": {"agree": 2, "disagree": 0, "too_close_to_tell": 1}, "mean_difference": 0.05, "mean_absolute_difference_as_percent_of_the_mean_size": 13.9, "mean_absolute_difference_in_changes_between_members_as_percent_of_their_mean_size": 15.2}, "r²SCAN-D4 against ωB97M-V": {"on_each_member's_sign": {"agree": 3, "disagree": 0}, "on_each_pair's_order": {"agree": 2, "disagree": 0, "too_close_to_tell": 1}, "mean_difference": 0.107, "mean_absolute_difference_as_percent_of_the_mean_size": 24.1, "mean_absolute_difference_in_changes_between_members_as_percent_of_their_mean_size": 21.7}, "B2GP-PLYP-D3(BJ) against ωB97M-V": {"on_each_member's_sign": {"agree": 2, "disagree": 1}, "on_each_pair's_order": {"agree": 2, "disagree": 0, "too_close_to_tell": 1}, "mean_difference": 0.0133, "mean_absolute_difference_as_percent_of_the_mean_size": 43.4, "mean_absolute_difference_in_changes_between_members_as_percent_of_their_mean_size": 42.8}, "CCSD(T) against ωB97M-V": {"on_each_member's_sign": {"agree": 2, "disagree": 0}, "on_each_pair's_order": {"agree": 1, "disagree": 0}, "mean_difference": 0.185, "mean_absolute_difference_as_percent_of_the_mean_size": 23.6, "mean_absolute_difference_in_changes_between_members_as_percent_of_their_mean_size": 5.1}}}, {"quantity": "the peak of the total cross section for ionisation by electrons, in Å²", "methods_and_checks": ["The binary-encounter-Bethe (BEB) model, on PySCF's Hartree–Fock orbitals with its threshold moved to DFT's ionisation energy, or on G₀W₀'s levels from ωB97X-D3(BJ). Both have core potentials beyond Ne. On 1 measured peak cross section of a transition metal's compound, BEB on Hartree–Fock's levels is off by 0.30 Å² (2.0%), but that is too few to judge."], "members": [{"member": "Rh(allyl)", "BEB on Hartree–Fock's levels": 14.9, "BEB on G₀W₀'s levels": 17.5}, {"member": "Rh(allyl)2", "BEB on Hartree–Fock's levels": 20.2, "BEB on G₀W₀'s levels": 24.3}, {"member": "Rh(allyl)3", "BEB on Hartree–Fock's levels": 27.6, "BEB on G₀W₀'s levels": 33.0}], "agreement": {"BEB on G₀W₀'s levels against BEB on Hartree–Fock's levels": {"on_each_member's_sign": {"agree": 3, "disagree": 0}, "on_each_pair's_order": {"agree": 3, "disagree": 0}, "mean_difference": 4.03, "mean_absolute_difference_as_percent_of_the_mean_size": 19.3, "mean_absolute_difference_in_changes_between_members_as_percent_of_their_mean_size": 22.0}}}, {"quantity": "the mean static electronic polarisability, in Å³", "methods_and_checks": ["ωB97M-V without its VV10 term, in PySCF, with all electrons in x2c-TZVPPall and diffuse functions. The polarisability is the electronic part alone, from the dipole in small static fields. The check that follows covers only the members that are marked as within it. On 16 measured polarisabilities (of hydrides, halides, three metallocenes and OsO4), ωB97M-V is off by a mean of 0.31 Å³ (3.6%), which passes the limit of 6% that was set beforehand, as do its trends."], "members": [{"member": "Rh(allyl)", "ωB97M-V": 10.1}, {"member": "Rh(allyl)2", "ωB97M-V": 16.4}, {"member": "Rh(allyl)3", "ωB97M-V": 21.5}]}]}